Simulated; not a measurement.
{"formula": "RbY(TeO3)2", "space_group": "Pnma", "property": "relaxed structure and ground state", "method": {"name": "rVV10", "program": "VASP 6.6.1", "in_general": "The crystal is relaxed with density functional theory in VASP, a plane-wave PAW code, using rVV10, a nonlocal van der Waals functional, with spin. DFT starts from a learned potential's guess (PET-MAD or PET-OMat) where that lies near the starting structure, and from the starting structure too where the guess goes far. A few collinear magnetic orders are tried wherever a moment survives, and the relaxation keeps the starting symmetry unless such an order lowers it. All this is at 0 K, for perfectly ordered crystals, without zero-point energy, spin–orbit coupling or a Hubbard U. VASP gives the energies, forces and stresses, and our own optimiser moves the atoms and the cell, with the stress corrected for the finite cutoff."}, "structure": {"cell": {"a": 13.689, "b": 6.149, "c": 8.558}, "sites": [["Rb", "4c", 0.1386, 0.25, 0.0121], ["Y", "4c", 0.4117, 0.25, 0.7808], ["Te", "4c", 0.192, 0.25, 0.5007], ["Te", "4c", 0.417, 0.25, 0.2207], ["O", "4c", 0.3289, 0.25, 0.5478], ["O", "4c", 0.4797, 0.25, 0.0214], ["O", "8d", 0.0143, 0.5113, 0.8081], ["O", "8d", 0.1969, 0.0128, 0.3584]], "relaxed_in": "rVV10", "starting_structure": "a measured one from the Crystallography Open Database", "before_relaxation": {"space_group": "Pnma", "cell": {"a": 13.728, "b": 6.041, "c": 8.632}, "sites": [["Rb", "4c", 0.1349, 0.25, 0.0065], ["Y", "4c", 0.4079, 0.25, 0.7876], ["Te", "4c", 0.1952, 0.25, 0.5048], ["Te", "4c", 0.4224, 0.25, 0.2177], ["O", "4c", 0.3275, 0.25, 0.5574], ["O", "4c", 0.4779, 0.25, 0.0215], ["O", "8d", 0.0092, 0.5141, 0.8013], ["O", "8d", 0.1981, 0.0138, 0.3682]]}}, "values": {"volume_Å3_per_atom": 18.01, "density_g_per_cm3": 4.85, "formation_energy_eV_per_atom": -2.032, "band_gap_eV": 2.86, "least_direct_gap_eV": 2.86, "magnetic_order": "none"}, "measured": ["Measured at 298 K: a = 13.728 Å, b = 6.041 Å and c = 8.632 Å (Kim et al., Inorganic Chemistry, 2014; COD 4341955). The relaxed volume is 0.6% larger. In the measured cell, the relaxed fractional coordinates put every atom within 0.10 Å of its measured place."], "notes_on_the_results": {"notes": ["Relaxed RbY(TeO₃)₂: space group Pnma, 40 atoms in the primitive cell, 18.01 Å³ per atom, 4.85 g/cm³", "Neighbours: Rb has 10 O at 2.92 to 3.40 Å. Y has 6 O (1 at 2.26, 2 at 2.27 and 3 at 2.29 Å) [YO₆ octahedron, angles 86 to 93°]. Te1 and Te2 have 3 O at 1.90 to 1.92 Å [TeO₃ trigonal pyramid]. O1 and O3 have 1 Te at 1.90 to 1.92 Å, 1 Y at 2.27 to 2.29 Å and 2 Rb at 2.92 to 3.12 Å. O2 has 1 Te at 1.91 Å and 1 Y at 2.26 Å. O4 has 1 Te at 1.90 Å, 1 Y at 2.29 Å and 2 Rb at 3.07 and 3.40 Å. The shortest Rb–Te distance is 3.80 Å and Rb–Y 3.90 Å.", "Formation energy: −2.032 eV per atom, from bcc Rb (space group Im-3m), hcp Y (space group P6_3/mmc), trigonal Te (space group P3_121) and O₂ molecules.", "Magnetism: no moments survive from a start with parallel spins.", "Band gap (rVV10): 2.86 eV, direct, at Γ."]}, "run_times": {"this_calculation": ["The learned potential PET-MAD, first guess at the structure, which DFT may not use (40 atoms): 11 s on 4 vCPUs (Intel Xeon).", "VASP, rVV10 single point, 2 runs (40 atoms): 6.6 min (8 k-points, spin-polarised, light settings) and 9.9 min (36 k-points) on 32 vCPUs (AMD EPYC).", "The learned potential PET-OMat, finite-difference Hessian to precondition DFT's relaxation (40 atoms): 14 s on 4 vCPUs (AMD EPYC).", "VASP, rVV10 relaxation (40 atoms, 8 k-points, 8 steps): 17 min on 32 vCPUs (AMD EPYC).", "VASP, rVV10 single point with band energies (40 atoms, 18 k-points, bands at 87 k-points): 44 min on 32 vCPUs (Intel Xeon).", "Together these used 41 vCPU-hours."]}}